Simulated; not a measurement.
{"formula": "TaAuZn", "space_group": "P4/nmm", "property": "Bader charges", "method": {"name": "r²SCAN, with Bader's analysis of the density", "program": "our DFT code", "known_error": "In our tests on over 100 crystals, our DFT code's and VASP's mean charges of an element differed by 0.01 e in the median, and by about 0.3 e at most, in perchlorates, where our DFT code's match a calculation with all the electrons."}, "notes": ["A Bader charge is not an oxidation state: in a salt it's usually smaller, and in an alloy it also counts how the atoms share the space.", "Our own script averages the atoms' charges, and gives any maximum of the density on a bond between two like atoms of a non-metal or metalloid to those atoms.", "Electrons between the atoms, as in an electride, count as an atom's unless the density has a maximum there.", "The values leave out spin–orbit coupling."], "structure": {"origin_choice": 2, "cell": {"a": 2.895, "c": 11.705}, "sites": [["Ta", "2c", 0.25, 0.25, 0.0948], ["Au", "2c", 0.25, 0.25, 0.7285], ["Zn", "2c", 0.25, 0.25, 0.4282]], "relaxed_in": "r²SCAN", "starting_structure": "a calculated one from the Alexandria database"}, "values": {"mean_charges_e": {"Ta": 0.56, "Au": -0.8, "Zn": 0.24}, "mean_basin_volumes_Å3": {"Ta": 16.6, "Au": 19.5, "Zn": 13.0}}, "ground_state": {"method": "r²SCAN", "program": "our DFT code", "energy_above_hull_meV_per_atom": 66, "magnetic_order": "none"}, "run_times": {"this_property": ["Our DFT code, r²SCAN single point with Bader charges (6 atoms, 864 k-points): 19 s on 4 vCPUs (AMD EPYC)."]}}